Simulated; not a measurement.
{"formula": "RhSF", "space_group": "P3m1", "property": "point defect", "of": {"defect": "P on S's site"}, "method": {"name": "DD-RSH-CAM supercell at one k-point, with the atoms held where r²SCAN+rVV10 left them after a search in PBEsol, and corrected for its size", "program": "VASP 6.6.1, with our DFT code for the band gap and the permittivities, and pydefect 0.10.1 for the correction", "known_error": "Four deep acceptors' levels were 0.4 to 1.2 eV deeper than measured."}, "notes": ["Charges from +1 to −1 were calculated, in a supercell of 54 atoms whose images lie 9.8 Å apart. There, at one mean-value k-point, away from Γ, VASP relaxed nine defect structures with PBEsol, and then, with r²SCAN+rVV10, the best at each charge that the defect held. A relaxation stops, often at its first step in the second functional, once it is predicted to gain under 4 meV more in the first or 8 meV in the second, and that gain is counted. One that runs out of steps may have up to 50 meV left. The size correction (after Kumagai and Oba) uses a static permittivity of 5.0 to 17.5 by axis.", "VASP then ran DD-RSH-CAM on three of the defect's structures and on the perfect cell, with the atoms held. Those are the states that were stable in r²SCAN or might become so, and the hybrid hasn't tested any other charge. The valence-band top is the perfect cell's highest level, moved by r²SCAN's step from its k-point to the true top, and the gap of 2.4 eV is DD-RSH-CAM's by our DFT code. DD-RSH-CAM's share of exact exchange falls from 100% at short range to 11% at long range, which is the inverse of the crystal's electronic permittivity, and is half way between at 0.4 Å. Where a band edge is made of d levels whose shell isn't full, DD-RSH-CAM's gap can be far too wide: by 1 to 3 eV in the monoxides from MnO to NiO (Liu et al., 2020, J. Phys.: Condens. Matter 32, 015502). In our tests it is 0.7 eV too wide in TiO₂, whose shell is empty, and in LiCoO₂, whose cobalt has no moment, it is 6.5 eV where HSE06 gives 4.2.", "Only the nearest neighbours are listed, so longer bonds may be left out.", "The remaining notes are on the crystal's structure and ground state.", "In our tests on compounds of Rh, Ir, Pd, Pt or Au with oxygen or a halogen, the gap in r²SCAN+rVV10 was typically 30 to 50% narrower than HSE06's, which may itself be too wide."], "structure": {"cell": {"a": 3.276, "c": 4.817}, "sites": [["Rh", "1a", 0, 0, 0], ["S", "1b", "1/3", "2/3", 0.2467], ["F", "1c", "2/3", "1/3", 0.7524]], "relaxed_in": "r²SCAN+rVV10", "starting_structure": "a guess, made by putting other elements into another crystal's structure, and relaxing or resizing it with learned potentials"}, "values": {"host_band_gap_eV": 2.38, "stable_charges": [1, 0, -1], "transition_levels": [{"charges": "+1/0", "above_valence_band_eV": 0.18, "below_conduction_band_eV": 2.2}, {"charges": "0/-1", "above_valence_band_eV": 1.35, "below_conduction_band_eV": 1.03}]}, "ground_state": {"method": "r²SCAN+rVV10", "program": "our DFT code", "energy_above_hull_meV_per_atom": 0, "magnetic_order": "none"}, "notes_on_the_results": {"notes": ["As the Fermi level rises through the gap, the defect's charge goes from +1 to 0, then −1. (+1/0) lies 0.18 eV above the valence-band top and 2.20 eV below the conduction-band bottom. (0/−1) lies 1.35 eV above the valence-band top and 1.03 eV below the conduction-band bottom.", "Counting from the valence-band top, the study from r²SCAN+rVV10's energies, in HSE06's gap of 2.0 eV, has (+1/0) at 0.37 eV; (0/−1) at 1.07 eV. That puts (+1/0) 1.68 eV and (0/−1) 0.98 eV below HSE06's conduction-band bottom.", "At a charge of −1, it has 3 Rh at 2.26 Å, where S had 3 Rh at 2.23 Å. At a charge of 0, with one unpaired electron and 88% of the atoms' spin on one P and three Rh, it has 3 Rh at 2.19 Å, where S had 3 Rh at 2.23 Å. At a charge of +1, it has 3 Rh at 2.14 Å, where S had 3 Rh at 2.23 Å."]}, "run_times": {"this_property": ["Our DFT code, r²SCAN DFPT permittivity and Born charges with their ground state (3 atoms, 384 k-points, further k-points of its own for the field's response): 7 s on 4 vCPUs (AMD EPYC).", "Our DFT code, RPA@r²SCAN dielectric matrix at one q-point with its ground state (3 atoms, 18 k-points, 402 empty bands, 150 eV screening cutoff): 9 s on 4 vCPUs (Intel Xeon).", "Our DFT code, DD-RSH-CAM single point (3 atoms, 384 k-points): 12 s on 16 vCPUs (Intel Xeon).", "Our DFT code, DD-RSH-CAM's screened stand-in single point with band energies (3 atoms, 384 k-points, bands at 3 k-points): 46 s on 16 vCPUs (Intel Xeon).", "Our DFT code, r²SCAN single point, 2 runs (3 atoms): 3 s (972 k-points) and 4 s (240 k-points) on 4 vCPUs.", "Our DFT code, r²SCAN single point with band energies, 3 runs (3 atoms, 240 k-points): from 3 s (bands at 17 k-points) to 6 s (bands at 193 k-points) on 4 vCPUs (AMD EPYC), summing to 13 s.", "Our DFT code, HSE06 single point with band energies (3 atoms, 384 k-points, bands at 3 k-points): 14 s on 16 vCPUs (Intel Xeon).", "Our DFT code, r²SCAN single point with band energies (3 atoms, 450 k-points, bands at 4 k-points): 7 s on 4 vCPUs (Intel Xeon).", "Our DFT code, r²SCAN DFPT Γ-point phonons, permittivity and Born charges with their ground state (3 atoms, 384 k-points, further k-points of its own for the field's response): 19 s on 4 vCPUs (Intel Xeon).", "pydefect, finite-size charge corrections, 15 runs: 2 to 4 s each on 4 vCPUs, summing to 37 s.", "Its runs, timed or not, include those on the perfect crystal, and the semilocal search for the defect's structures."]}}